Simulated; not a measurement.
{"formula": "V5O12", "space_group": "C2", "property": "lattice thermal conductivity", "of": {"temperature_K": 600}, "method": {"name": "the phonons' Boltzmann equation with three-phonon, four-phonon and isotope scattering but none by spins, and wave-like tunnelling between branches, on forces from r²SCAN+U", "program": "The DFT code, phono3py 4.13 and FourPhonon 1.3, with our own scripts for the force constants", "known_error": "In our tests near 300 K, some in PBEsol, crystals that were too anharmonic for this method or had imaginary modes came out at 0.3 to 4 times the measured value."}, "notes": ["The forces are those of the antiferromagnetic state that was calculated, at 0 K. Heat that the spins carry is left out, and so is their scattering of phonons. That scattering would lower the lattice's part, above all where the spins are disordered. In our test at 300 K, MnF₂, MnO and MnTe, and NiO and Fe₂O₃ with a U, came out at 0.7 to 1.4 times their measured conductivities, but Cr₂O₃ at 3.4 times.", "An element's sites are numbered in the order in which the structure lists them.", "Wavevectors q are in the reciprocal axes of the conventional cell.", "The remaining notes are on the crystal's structure and ground state.", "r²SCAN+U can choose the wrong magnetic order, or give one to a crystal that really has none.", "A U can give moments to a compound with one d electron that really has none, as it does the metal SrVO₃, and VO₂, whose ions really pair."], "caution": "Some of these results are doubtful; see the notes after them.", "structure": {"cell": {"a": 10.032, "b": 8.586, "c": 5.86, "beta": 110.25}, "sites": [["V", "2a", 0, 0, 0], ["V", "4c", 0.2001, 0.6615, 0.9807], ["V", "4c", 0.2191, 0.4819, 0.5066], ["O", "4c", 0.0999, 0.9939, 0.3267], ["O", "4c", 0.1244, 0.1659, 0.9512], ["O", "4c", 0.1329, 0.567, 0.6968], ["O", "4c", 0.1332, 0.8423, 0.9565], ["O", "4c", 0.1575, 0.5576, 0.2036], ["O", "4c", 0.1818, 0.302, 0.4836]], "relaxed_in": "r²SCAN+U (U = 1 eV on V)", "starting_structure": "a calculated one from the Alexandria database"}, "values": {"conductivity_W_per_m_K": null}, "ground_state": {"method": "r²SCAN+U", "program": "dft", "energy_above_hull_meV_per_atom": 50, "magnetic_order": "antiferromagnetic"}, "notes_on_the_results": {"notes": ["The conductivity isn't settled, since at 600 K the calculated widths of its phonons are on average 11.1% of their frequencies, and we trust this perturbation theory only up to 8%. Without four-phonon scattering, whose calculated rates are unsure once they are so high, the mean width would be 6.0%. The fitted force constants give no imaginary phonon.", "The solution itself came to 1.13 W/(m K), as a mean over directions. That and the figures below may be far off, and count as no values. In our tests, crystals that were too anharmonic mostly came out at 0.4 to 0.9 times their measured conductivities, but CuI at 4 times. The force constants were fitted to the forces in 70 randomly displaced supercells, with Born charges found by perturbation theory with PBEsol+U, on the crystal as relaxed in that, with a U of 2.4 eV on V.", "By direction, the solution came to 0.95 W/(m K) along a, 1.07 along b and 1.42 along c, and its principal values are 0.90, 1.07 and 1.42. The lowest lies 2° from the normal to b and c.", "The heat capacity is 2.67 MJ/(m³ K). In displacements as large as classical thermal motion's, the cubic forces are 22% of the harmonic ones. The strongest bonds set that figure, which says little of a loosely held atom. Over all the modes, most of which carry little heat, the phonons' widths are on average 11.1% of their frequencies, and would be 6.0% without four-phonon scattering. Four-phonon collisions make 45% of the scattering of those that carry the heat.", "Half of the heat is carried by phonons below 124 cm⁻¹, and nine tenths below 761, in a spectrum that reaches 1070. Half is carried by free paths of over 0.64 nm, in modes that hold 3.4% of the heat capacity. Half is carried by phonons that are faster than 2.3 km/s, and half by those that live longer than 0.31 ps. These medians follow whichever modes still carry the heat, so more scattering can raise them.", "By frequency, in steps of 100 cm⁻¹ from zero, the shares of the heat are 47, 16, 8, 3, 1, 3, 2, 13 and 3%, with 2% above 900. By branch, counted from the lowest at each wavevector, the first 6 carry 15, 15, 13, 1, 1 and 3%, and the other 45 together 52%.", "These are the 8 modes with the largest shares of the heat on this mesh of 450 wavevectors, each with its number of equivalent wavevectors, its frequency, speed and lifetime, and their joint share: branch 3 at q = (0, 0, 1/9), ×2, 34 cm⁻¹, 4.3 km/s, 3.8 ps, 2.6%; branch 3 at q = (0, 1/5, 0), ×2, 33 cm⁻¹, 3.9 km/s, 2.9 ps, 2.1%; branch 2 at q = (0, 1/5, 0), ×2, 27 cm⁻¹, 3.2 km/s, 4.1 ps, 2.0%; branch 1 at q = (1/5, 0, 0), ×2, 19 cm⁻¹, 2.6 km/s, 6.0 ps, 1.6%; branch 3 at q = (1/5, 0, 0), ×2, 36 cm⁻¹, 4.8 km/s, 1.7 ps, 1.5%; branch 1 at q = (0, 0, 1/9), ×2, 16 cm⁻¹, 2.3 km/s, 7.5 ps, 1.5%; branch 1 at q = (0, 1/5, 1/9), ×4, 25 cm⁻¹, 2.6 km/s, 3.0 ps, 1.4%; branch 2 at q = (0, 1/5, 1/9), ×4, 31 cm⁻¹, 3.0 km/s, 2.3 ps, 1.4%. The modes nearest Γ also stand for the longer waves that the mesh misses, so their shares, and those of the lowest frequencies, depend on the mesh. The four-phonon rates are sampled at random, so the lifetime and share of a mode that is scattered mostly that way can be far off.", "It would be 32% higher without four-phonon scattering, the same with one isotope of each element, and the same by relaxation times, which treat every collision as resisting the flow. Tunnelling between modes gives 69% of it, or 0.78 W/(m K), which is left out of the shares of the heat above. Our own correction for the longest sound waves, which phono3py's mesh samples poorly, gives 3% of the conductivity. In grains of 100 nm, whose walls scatter every phonon, it is 1.12 W/(m K), or 99% as much. That includes 0.78 W/(m K) of tunnelling, which was calculated again with the walls' scattering added to the modes' widths. Of the heat in those grains, tunnelling aside, half is carried below 133 cm⁻¹ and nine tenths below 761, and the lowest three branches carry 41%. With tunnelling, the conductivity within such a grain is 0.94 W/(m K) along a, 1.06 along b and 1.41 along c. Tunnelling isn't calculated again for the mean values without four-phonon scattering and with one isotope of each element, but is held at 0.78 W/(m K).", "By the fitted force constants, the lowest optical mode at Γ is 64 cm⁻¹, with 57% of its kinetic energy on O (24% on O6 and 14% on O4) and 43% on V (30% on V3 and 12% on V2); and the lowest mode of the waves that double the cell, at the zone-boundary point q = (1, 0, 0), is 16 cm⁻¹, with 53% of its kinetic energy on O (15% on O4 and 11% on O3) and 47% on V (29% on V2 and 18% on V3). Under 40 cm⁻¹ the fit can be off by tens of cm⁻¹, and can hide a weak instability. A mode can be low because its atoms are heavy, so these shares needn't show which atom is held most loosely.", "At 600 K its phonons are strongly damped. Heat then also shifts their frequencies, which is left out, and can change the value by a third or more.", "In its harmonic spectrum, by frozen waves, a mode at Γ or on the zone's boundary is too soft, beside the calculation's noise, to be sure of its frequency or that it's real.", "The remaining notes are on the crystal's structure and ground state.", "Another structure of this formula, one from the Materials Project in space group P2_1/c, lies 21 meV per atom below the crystal."]}, "run_times": {"this_property": ["Drawing of randomly displaced supercells: 5 s on 4 vCPUs (Intel Xeon).", "r²SCAN+U single point, 74 runs (spin-polarised): from 36 s (102 atoms, 6 k-points) to 24 min (170 atoms, 2×2×2 k-mesh) on 16 vCPUs, summing to 4.2 h.", "PBEsol+U single point, 2 runs (34 atoms, 24 k-points, spin-polarised): 47 to 51 s each on 4 vCPUs (AMD EPYC).", "PBEsol+U single point (34 atoms, 90 k-points, spin-polarised): 34 s on 16 vCPUs (AMD EPYC).", "PBEsol+U search for the lowest filling of the orbitals (34 atoms, 6 k-points, spin-polarised, light settings): 2.2 min on 4 vCPUs (AMD EPYC).", "PBEsol+U relaxation (34 atoms, 24 k-points, spin-polarised, 9 steps): 38 s on 16 vCPUs (AMD EPYC).", "PBEsol+U single point with band energies, 3 runs (34 atoms, 90 k-points, spin-polarised): from 31 s (bands at 11 k-points) to 89 s (bands at 82 k-points) on 16 vCPUs (AMD EPYC), summing to 3.1 min.", "PBEsol+U DFPT permittivity and Born charges with their ground state (34 atoms, 54 k-points, further k-points of its own for the field's response, spin-polarised): 76 s on 16 vCPUs (AMD EPYC).", "phono3py and FourPhonon, phonon Boltzmann transport with three-phonon scattering and randomly sampled four-phonon processes, after a fit of force constants to given forces (17 atoms, 450 three-phonon q-points): 11 min on 16 vCPUs (Intel Xeon).", "Together these used 71 vCPU-hours."]}}